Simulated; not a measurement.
{"formula": "TaSi2", "space_group": "P6_422", "property": "core-level binding energy in X-ray photoemission", "of": {"line": "Si 2p3/2"}, "method": {"name": "HSE06 without the valence electrons' spin–orbit coupling, with a core electron lifted to the Fermi level on one atom in a supercell of 54 atoms, and the valence electrons relaxed (ΔSCF)", "program": "dft", "known_error": "In our tests without moments, this calculation in HSE06 missed 25 measured lines of B to Ti by 0.45 eV on average, mostly on the low side."}, "notes": ["The energies are the calculation's own, with no measured line to set their scale. In the supercell, the DFT code's search for a lower state of the electrons was off. Satellites, vibrations and surfaces are left out."], "values": {"binding_energy_from_the_fermi_level_eV": 99.42, "counted_from": "the Fermi level"}, "structure": {"cell": {"a": 4.779, "c": 6.555}, "sites": [["Ta", "3c", 0.5, 0, 0], ["Si", "6i", 0.1583, 0.3166, 0]], "relaxed_in": "r²SCAN", "starting_structure": "a measured one from the Crystallography Open Database"}, "ground_state": {"method": "r²SCAN", "program": "dft", "energy_above_hull_meV_per_atom": 0, "magnetic_order": "none"}, "notes_on_the_results": {"notes": ["The same calculation in plain r²SCAN gives 101.08 eV. Part of that difference is the core's own, and alike in all of the element's crystals."]}, "run_times": {"this_property": ["HSE06 single point (9 atoms, 288 k-points): 39 s on 16 vCPUs (AMD EPYC).", "HSE06 ΔSCF core-level binding energy from a ground state and a spin-polarised core-hole run (54 atoms, 48 k-points): 31 min on 32 vCPUs (Intel Xeon).", "r²SCAN single point (9 atoms, 288 k-points): 4 s on 4 vCPUs (AMD EPYC).", "r²SCAN ΔSCF core-level binding energy from a ground state and a spin-polarised core-hole run (54 atoms, 48 k-points): 86 s on 16 vCPUs (AMD EPYC).", "Together these used 17 vCPU-hours."]}}